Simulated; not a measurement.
{"formula": "LaPd15Bi4", "space_group": "P4/mmm", "property": "electric field gradients and quadrupole couplings", "method": {"name": "r²SCAN", "program": "our DFT code", "known_error": "In our tests on 74 crystals, 83 quadrupole couplings of various elements lay typically 10% from the measured ones, and within 25% four times in five, though small ones can be far off."}, "notes": ["The gradients are for atoms at rest. Vzz is the tensor's principal value of largest size. A coupling is the size of eQVzz/h, for the isotope's tabulated quadrupole moment Q (Stone, IAEA, INDC(NDS)-0833, 2021, and for Bi arXiv:2503.19488). A site's number counts its element's sites in the structure's order. The gradients are calculated with harder PAW data than usual, which can change the gradients at elements other than Bi by about a tenth.", "Spin–orbit coupling is left out, which can move the gradients at and beside Bi. In our tests it moved some heavy elements' by next to nothing, and Bi's in Bi₂Se₃ by over half."], "caution": "Some of these results are doubtful; see the notes after them.", "values": {"sites": {"La": {"Vzz_1e21_V_per_m2": 1.64, "asymmetry": 0.0, "isotope": "139La", "quadrupole_coupling_size_MHz": 8.18, "highest_NQR_line_MHz": 1.75}, "Pd1": {"Vzz_1e21_V_per_m2": -13.5, "asymmetry": 0.0, "isotope": "105Pd", "quadrupole_coupling_size_MHz": 215, "highest_NQR_line_MHz": 64.5}, "Pd2": {"Vzz_1e21_V_per_m2": -7.79, "asymmetry": 0.04, "isotope": "105Pd", "quadrupole_coupling_size_MHz": 124, "highest_NQR_line_MHz": 37.3}, "Pd3": {"Vzz_1e21_V_per_m2": -8.39, "asymmetry": 0.0, "isotope": "105Pd", "quadrupole_coupling_size_MHz": 134, "highest_NQR_line_MHz": 40.2}, "Pd4": {"Vzz_1e21_V_per_m2": -7.23, "asymmetry": 0.0, "isotope": "105Pd", "quadrupole_coupling_size_MHz": 115, "highest_NQR_line_MHz": 34.6}, "Pd5": {"Vzz_1e21_V_per_m2": -10.8, "asymmetry": 0.1, "isotope": "105Pd", "quadrupole_coupling_size_MHz": 173, "highest_NQR_line_MHz": 51.8}, "Pd6": {"Vzz_1e21_V_per_m2": -8.42, "asymmetry": 0.06, "isotope": "105Pd", "quadrupole_coupling_size_MHz": 134, "highest_NQR_line_MHz": 40.3}, "Bi1": {"Vzz_1e21_V_per_m2": 4.12, "asymmetry": 0.0, "Vzz_axis": "along c", "isotope": "209Bi", "quadrupole_coupling_size_MHz": 42.0, "highest_NQR_line_MHz": 7.0}, "Bi2": {"Vzz_1e21_V_per_m2": 1.49, "asymmetry": 0.0, "Vzz_axis": "along c", "isotope": "209Bi", "quadrupole_coupling_size_MHz": 15.2, "highest_NQR_line_MHz": 2.54}}}, "structure": {"cell": {"a": 4.145, "c": 20.381}, "sites": [["La", "1a", 0, 0, 0], ["Pd", "1c", 0.5, 0.5, 0], ["Pd", "2e", 0, 0.5, 0.5], ["Pd", "2h", 0.5, 0.5, 0.2056], ["Pd", "2h", 0.5, 0.5, 0.4013], ["Pd", "4i", 0, 0.5, 0.1047], ["Pd", "4i", 0, 0.5, 0.3023], ["Bi", "2g", 0, 0, 0.2023], ["Bi", "2g", 0, 0, 0.4008]], "relaxed_in": "r²SCAN", "starting_structure": "a calculated one from the Alexandria database"}, "ground_state": {"method": "r²SCAN", "program": "our DFT code", "energy_above_hull_meV_per_atom": 33, "magnetic_order": "none"}, "notes_on_the_results": {"notes": ["At Bi2, a coarser mesh of k-points changes the gradient by 5%.", "By Löwdin's projections, Bi1's p orbital along the axis of Vzz holds 0.99 electrons, and the two across it 1.02 each on average; Bi2's p orbital along the axis of Vzz holds 1.00 electrons, and the two across it 1.02 each on average. These counts move charge from anions to cations, so they compare only between sites with like neighbours, and to about 0.03 electron. In our tests an imbalance of under 0.2 electron followed the gradient poorly.", "The gradient at Pd1, Pd2, Pd3, Pd4, Pd5 and Pd6 is what is left of large parts that cancel. In our repeats of gradients over 0.3 × 10²¹ V/m² that passed our other checks, our DFT code's and VASP's sizes differed by over a quarter at 3 of 36 sites of Pd and 12 of 55 of Pt.", "At La, Pd1, Pd2, Pd3, Pd4, Pd5 and Pd6, a coarser mesh of k-points may change the gradient by up to a quarter, or by 0.04 × 10²¹ V/m² where it is small."]}, "run_times": {"this_property": ["Our DFT code, r²SCAN single point with electric field gradients, 2 runs (20 atoms, 800 eV cutoff): 50 s (512 k-points) and 89 s (288 k-points) on 16 vCPUs.", "Our DFT code, r²SCAN single point (20 atoms, 676 k-points): 29 s on 16 vCPUs (AMD EPYC).", "Together these used 45 vCPU-minutes."]}}